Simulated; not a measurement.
{"formula": "Ti3Ni2Cu3", "space_group": "P-62m", "property": "Bader charges", "method": {"name": "r²SCAN, with Bader's analysis of the density", "program": "our DFT code", "known_error": "In our tests on over 100 crystals, our DFT code's and VASP's mean charges of an element differed by 0.01 e in the median, and by about 0.3 e at most, in perchlorates, where our DFT code's match a calculation with all the electrons."}, "notes": ["A Bader charge is not an oxidation state: in a salt it's usually smaller, and in an alloy it also counts how the atoms share the space.", "Our own script averages the atoms' charges, and gives any maximum of the density on a bond between two like atoms of a non-metal or metalloid to those atoms.", "Electrons between the atoms, as in an electride, count as an atom's unless the density has a maximum there."], "values": {"mean_charges_e": {"Ti": 1.4, "Ni": -1.24, "Cu": -0.57}, "mean_basin_volumes_Å3": {"Ti": 9.9, "Ni": 15.3, "Cu": 15.7}}, "structure": {"cell": {"a": 6.454, "c": 2.981}, "sites": [["Ti", "3f", 0.4122, 0, 0], ["Ni", "2d", "1/3", "2/3", 0.5], ["Cu", "3g", 0.7695, 0, 0.5]], "relaxed_in": "r²SCAN", "starting_structure": "a calculated one from the Alexandria database"}, "ground_state": {"method": "r²SCAN", "program": "our DFT code", "energy_above_hull_meV_per_atom": 60, "magnetic_order": "none"}, "run_times": {"this_property": ["Our DFT code, r²SCAN single point with Bader charges (8 atoms, 1,088 k-points): 60 s on 4 vCPUs (AMD EPYC)."]}}